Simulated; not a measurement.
{"formula": "TaSe4", "space_group": "P4/mcc", "property": "Bader charges", "method": {"name": "r²SCAN, with Bader's analysis of the density", "program": "our DFT code", "known_error": "In our tests on over 100 crystals, our DFT code's and VASP's mean charges of an element differed by 0.01 e in the median, and by about 0.3 e at most, in perchlorates, where our DFT code's match a calculation with all the electrons."}, "notes": ["A Bader charge is not an oxidation state: in a salt it's usually smaller, and in an alloy it also counts how the atoms share the space.", "Our own script averages the atoms' charges, and gives any maximum of the density on a bond between two like atoms of a non-metal or metalloid to those atoms.", "Electrons between the atoms, as in an electride, count as an atom's unless the density has a maximum there.", "The values leave out spin–orbit coupling."], "structure": {"cell": {"a": 5.968, "c": 6.433}, "sites": [["Ta", "2a", 0, 0, 0.25], ["Se", "8m", 0.1338, 0.3333, 0]], "relaxed_in": "r²SCAN", "starting_structure": "a calculated one, made by putting other elements into a structure from the Materials Project or the Crystallography Open Database and relaxing it with the learned potential PET-OMat"}, "values": {"mean_charges_e": {"Ta": 1.71, "Se": -0.43}, "mean_basin_volumes_Å3": {"Ta": 13.0, "Se": 25.3}}, "ground_state": {"method": "r²SCAN", "program": "our DFT code", "energy_above_hull_meV_per_atom": 46, "magnetic_order": "none"}, "run_times": {"this_property": ["Our DFT code, r²SCAN single point with Bader charges (10 atoms, 360 k-points): 15 s on 4 vCPUs (AMD EPYC)."]}}